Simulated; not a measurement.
{"formula": "NiCo2Te4", "space_group": "C2/m", "property": "orbital make-up of the electronic states", "method": {"name": "r²SCAN, with Löwdin's projections of the states", "program": "our DFT code", "known_error": "In our tests on 61 crystals, our DFT code and VASP agreed within 0.05 eV on a centre and 1 point on a share nine times in ten, but another choice of orbitals often changes a share by 10 to 60% of itself, and typically moves a centre by 0.1 eV, or by 0.3 for an early metal's d and 0.7 for a metal's p."}, "notes": ["Our DFT code projects the states on free atoms' orbitals, made orthogonal by Löwdin's method, and our own script averages over energy, so counts and shares are approximate.", "A shell's centre is the mean energy of the middle 80% of its filled states, over all its element's atoms, and its marks are the means around their 10% and 90% points. Its count includes its share of the bonds, so a formally empty shell has one too.", "Energies are from the Fermi level, and states are counted down to −12 eV, or −17 for Te 5s and Te 5p. A shell may have gaps between its marks, so its centre is a mean and needn't be a level. Weight in a distant band can pull a mark far out, and the centre too.", "Densities of states are of both spins, and are converged to about 5%, except beside narrow peaks and in dips. Those at the Fermi level are averaged over about 0.1 eV, so beside a steep edge they take in its tail.", "The rest of the states lies in shells that aren't named, such as most elements' outer s, or in no orbital, as between the atoms. Most metals' empty p shells aren't projected on, so their neighbours' counts and shares take in part of that weight.", "These states are calculated without spin–orbit coupling, which would split Te 5p.", "The remaining notes are on the crystal's structure and ground state.", "r²SCAN puts the magnetic metals Cr, Fe and Co too low in energy beside many of their compounds, so this crystal's energy above the hull may be too high."], "caution": "The crystal's structure or ground state is in some doubt; see the notes after the results.", "values": {"filled_shells": {"Ni 3d": {"electrons_per_atom": 8.9, "centre_eV": -2.1, "lower_mark_eV": -3.8, "upper_mark_eV": -0.8}, "Co 3d": {"electrons_per_atom": 8.0, "centre_eV": -1.76, "lower_mark_eV": -3.8, "upper_mark_eV": -0.7}, "Te 5s": {"electrons_per_atom": 1.8, "centre_eV": -12.07, "lower_mark_eV": -13.4, "upper_mark_eV": -8.0}, "Te 5p": {"electrons_per_atom": 4.2, "centre_eV": -3.98, "lower_mark_eV": -6.4, "upper_mark_eV": -1.2}}, "states_at_the_fermi_level_per_eV_per_atom": 0.36, "mean_states_per_eV_per_atom_in_ranges_from_the_fermi_level": {"−1.5 to 0 eV": 1.23, "−0.3 to 0 eV": 0.51, "0 to 0.3 eV": 0.36, "0 to 1.5 eV": 0.55}, "shares_at_the_fermi_level_percent": {"Te 5p": 40, "Co 3d": 30, "Ni 3d": 23, "Te 5s": 3, "the rest": 4}, "states_at_the_fermi_level_per_eV_per_atom_of_its_element": {"Ni 3d": 0.58, "Co 3d": 0.39, "Te 5s": 0.019, "Te 5p": 0.25}}, "structure": {"cell": {"a": 12.717, "b": 3.885, "c": 6.656, "beta": 121}, "sites": [["Ni", "2a", 0, 0, 0], ["Co", "4i", 0.2539, 0, 0.264], ["Te", "4i", 0.1304, 0, 0.467], ["Te", "4i", 0.3663, 0, 0.0306]], "relaxed_in": "r²SCAN", "starting_structure": "a calculated one from the Alexandria database"}, "ground_state": {"method": "r²SCAN", "program": "our DFT code", "energy_above_hull_meV_per_atom": 59, "magnetic_order": "antiferromagnetic"}, "notes_on_the_results": {"notes": ["Within 1.5 eV of the Fermi level the density of states, per eV and atom and averaged over about 0.1 eV, is highest (2.47) at −1.35 eV. It stays above half of that from −2.08 to −0.98 eV, which reaches beyond those 1.5 eV. Within 1.5 eV of the Fermi level it is lowest (0.32) at +0.10 eV.", "The remaining notes are on the crystal's structure and ground state.", "Another structure of this formula, one built by analogy with a form of NiCo₂S₄, in space group Fd-3m, lies 59 meV per atom below the crystal.", "DFT often gives a metal weak moments that the real one lacks, so this one's may not be real."]}, "run_times": {"this_property": ["Our DFT code, r²SCAN single point with density of states (14 atoms, 216 k-points, 1,020-point k-mesh for the density of states, spin-polarised): 77 s on 16 vCPUs (AMD EPYC)."]}}